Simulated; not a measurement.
{"formula": "YMg5Pt2", "space_group": "Immm", "property": "Bader charges", "method": {"name": "r²SCAN, with Bader's analysis of the density", "program": "our DFT code", "known_error": "In our tests on over 100 crystals, our DFT code's and VASP's mean charges of an element differed by 0.01 e in the median, and by about 0.3 e at most, in perchlorates, where our DFT code's match a calculation with all the electrons."}, "notes": ["Sites are numbered by element in the order of the structure's list, and are given only where an element's atoms differ by 0.05 e or more.", "A Bader charge is not an oxidation state: in a salt it's usually smaller, and in an alloy it also counts how the atoms share the space.", "Our own script averages the atoms' charges, and gives any maximum of the density on a bond between two like atoms of a non-metal or metalloid to those atoms.", "Electrons between the atoms, as in an electride, count as an atom's unless the density has a maximum there.", "The values leave out spin–orbit coupling."], "structure": {"cell": {"a": 4.139, "b": 8.274, "c": 9.728}, "sites": [["Y", "2a", 0, 0, 0], ["Mg", "2d", 0.5, 0, 0.5], ["Mg", "8l", 0, 0.1827, 0.3355], ["Pt", "4j", 0.5, 0, 0.2245]], "relaxed_in": "r²SCAN", "starting_structure": "a calculated one from the Alexandria database"}, "values": {"mean_charges_e": {"Y": 1.75, "Mg": 1.26, "Pt": -4.03}, "charges_of_unlike_sites_e": {"Mg1": 1.14, "Mg2": 1.29}, "mean_basin_volumes_Å3": {"Y": 18.0, "Mg": 9.6, "Pt": 50.4}}, "ground_state": {"method": "r²SCAN", "program": "our DFT code", "energy_above_hull_meV_per_atom": 49, "magnetic_order": "none"}, "run_times": {"this_property": ["Our DFT code, r²SCAN single point with Bader charges (8 atoms, 576 k-points): 21 s on 4 vCPUs (AMD EPYC)."]}}